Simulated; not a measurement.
{"formula": "LaYTe2", "space_group": "R3m", "property": "Bader charges", "method": {"name": "r²SCAN+rVV10, with Bader's analysis of the density", "program": "our DFT code", "known_error": "In our tests on over 100 crystals, our DFT code's and VASP's mean charges of an element differed by 0.01 e in the median, and by about 0.3 e at most, in perchlorates, where our DFT code's match a calculation with all the electrons."}, "notes": ["Sites are numbered by element in the order of the structure's list, and are given only where an element's atoms differ by 0.05 e or more.", "A Bader charge is not an oxidation state: in a salt it's usually smaller, and in an alloy it also counts how the atoms share the space.", "Our own script averages the atoms' charges, and gives any maximum of the density on a bond between two like atoms of a non-metal or metalloid to those atoms.", "Electrons between the atoms, as in an electride, count as an atom's unless the density has a maximum there.", "The values leave out spin–orbit coupling."], "values": {"mean_charges_e": {"La": 1.27, "Y": 1.69, "Te": -1.48}, "charges_of_unlike_sites_e": {"Te1": -1.55, "Te2": -1.41}, "mean_basin_volumes_Å3": {"La": 27.4, "Y": 17.0, "Te": 40.7}}, "structure": {"cell": {"a": 4.331, "c": 23.245}, "sites": [["La", "3a", 0, 0, 0], ["Y", "3a", 0, 0, 0.1745], ["Te", "3a", 0, 0, 0.5808], ["Te", "3a", 0, 0, 0.7599]], "relaxed_in": "r²SCAN+rVV10", "starting_structure": "a calculated one from the Alexandria database"}, "ground_state": {"method": "r²SCAN+rVV10", "program": "our DFT code", "energy_above_hull_meV_per_atom": 14, "magnetic_order": "none"}, "run_times": {"this_property": ["Our DFT code, r²SCAN+rVV10 single point with Bader charges (4 atoms, 2,025 k-points): 42 s on 4 vCPUs (Intel Xeon)."]}}